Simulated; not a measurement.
{"formula": "HfTa2Rh5", "space_group": "Pbam", "property": "relaxed structure and formation energy", "method": {"name": "r²SCAN", "program": "dft", "known_error": "On alloys and other crystals with few anions or none in our tests, it missed measured formation enthalpies by 0.05 eV per atom and volumes by 1.5% on average. Its competing phases and elements may have used any of our builds. Put on one zero, their energies agreed within 0.13 meV per atom in nine of ten, but about one magnetic run in fifty ended in another state."}, "notes": ["A learned potential took the relaxation's first steps, and DFT finished it. No distortion of lower symmetry was looked for, except any that an order of spins or orbitals brings, so the crystal may be unstable against one.", "The values with spin–orbit coupling rest on a further run, with no atom moved. All the others leave it out.", "The hull is built from a list of measured and predicted phases of these elements, in the same method. Most of those were relaxed by a learned potential and then loosely by DFT, which in a few left the potential's cell as it was.", "In our tests the cohesive energies of 22 transition metals missed by 0.4 eV per atom on average, and a compound carries its elements' errors in proportion.", "The states at the Fermi level are averaged over about 0.1 eV.", "A label such as Rh1 counts that element's sites, in the structure's order.", "The formation energy is relative to hcp Hf, bcc Ta and fcc Rh.", "Our list of phases has no other structure of this formula, so none was compared."], "structure": {"cell": {"a": 5.538, "b": 11.03, "c": 4.077}, "sites": [["Hf", "2a", 0, 0, 0], ["Ta", "4h", 0.177, 0.3536, 0.5], ["Rh", "2c", 0, 0.5, 0], ["Rh", "4g", 0.0613, 0.7534, 0], ["Rh", "4h", 0.2082, 0.1154, 0.5]], "relaxed_in": "r²SCAN", "before_relaxation": {"source": "a calculated one from the Alexandria database", "space_group": "Pbam", "cell": {"a": 5.58, "b": 11.091, "c": 4.111}, "sites": [["Hf", "2a", 0, 0, 0], ["Ta", "4h", 0.1785, 0.354, 0.5], ["Rh", "2c", 0, 0.5, 0], ["Rh", "4g", 0.0594, 0.7532, 0], ["Rh", "4h", 0.2081, 0.1147, 0.5]]}}, "values": {"formation_energy_eV_per_atom": -0.647, "energy_above_hull_meV_per_atom": 85, "cohesive_energy_eV_per_atom": 6.83, "band_gap_eV": 0.0, "states_at_fermi_level_per_eV_per_atom": 0.76, "unenhanced_sommerfeld_coefficient_mJ_per_K2_per_mol_of_atoms": 1.78, "density_g_per_cm3": 14.07, "volume_Å3_per_atom": 15.56, "magnetic_order": "none", "formation_energy_with_spin_orbit_eV_per_atom": -0.653, "band_gap_with_spin_orbit_eV": 0.0, "states_at_fermi_level_with_spin_orbit_per_eV_per_atom": 0.73, "dimensions_of_bonding": 3, "is_polar": false, "nearest_neighbours_Å": {"Ta–Rh": 2.62, "Hf–Rh": 2.67}, "neighbours": {"Hf": "8 Rh (4 at 2.67, 2 at 2.74 and 2 at 2.77 Å) and 4 Ta at 3.16 Å [cuboctahedron]", "Ta": "10 Rh at 2.62 to 2.96 Å and 2 Hf at 3.16 Å", "Rh1": "2 Hf at 2.77 Å, 4 Ta at 2.78 Å and 6 Rh (2 at 2.81 and 4 at 2.90 Å) [cuboctahedron]", "Rh2": "4 Ta (2 at 2.70 and 2 at 2.73 Å), 1 Hf at 2.74 Å and 7 Rh at 2.77 to 2.91 Å [cuboctahedron]", "Rh3": "4 Ta (1 at 2.62, 1 at 2.63 and 2 at 2.96 Å), 2 Hf at 2.67 Å and 6 Rh (2 at 2.85, 2 at 2.90 and 2 at 2.91 Å) [cuboctahedron]"}, "shortest_distances_of_other_pairs_Å": {"Ta–Ta": 3.59}, "lowest_mixture_of_other_formulas": [{"formula": "Hf2TaRh5", "space_group": "Pbam", "share_of_atoms": 0.5, "formation_energy_eV_per_atom": -0.857, "structure_is_by_analogy": true}, {"formula": "TaRh2", "space_group": "I4_1/amd", "share_of_atoms": 0.45, "formation_energy_eV_per_atom": -0.633, "structure_is_from": "our own calculations"}, {"formula": "Ta3Rh", "space_group": "Pm-3n", "share_of_atoms": 0.05, "formation_energy_eV_per_atom": -0.364, "structure_is_by_analogy": true}], "energy_above_that_mixture_meV_per_atom": 85}, "notes_on_the_results": {"notes": ["No lower state came from starting with parallel or opposed spins."]}, "run_times": {"relaxation_and_ground_state": ["The learned potential PET-MAD, first guess at the structure, which DFT may not use (16 atoms): 10 s on 4 vCPUs (AMD EPYC).", "r²SCAN single point, 2 runs (16 atoms): 21 s (140 k-points, light settings) and 28 s (32 k-points, spin-polarised) on 4 vCPUs (Intel Xeon).", "r²SCAN single point, 9 runs (16 atoms): from 14 s to 22 s (both of those: 140 k-points, spin-polarised, light settings) on 16 vCPUs (Intel Xeon), summing to 2.8 min.", "r²SCAN relaxation, 2 runs (16 atoms): 31 s (168 k-points, 8 steps) and 75 s (378 k-points, 6 steps) on 16 vCPUs (Intel Xeon).", "r²SCAN single point with band energies (16 atoms, 180 k-points, bands at 170 k-points): 35 s on 16 vCPUs (Intel Xeon).", "r²SCAN single point with density of states (16 atoms, 108 k-points, 864-point k-mesh for the density of states): 15 s on 16 vCPUs (AMD EPYC).", "r²SCAN+SOC single point with density of states (16 atoms, 108 k-points, 864-point k-mesh for the density of states): 1.9 min on 16 vCPUs (Intel Xeon).", "Together these used 2.0 vCPU-hours."]}}